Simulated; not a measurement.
{"material": "amorphous Si₇₃Mg₂₇ oxynitride with 72% N", "family": "silicate glasses and oxynitrides", "design": {"base": "Si", "second": "Mg", "second_percent": 27, "third": null, "third_percent": 0, "fourth": null, "fourth_percent": 0, "nitrogen": 72}, "nominal_atomic_percent": {"Mg": 11.88, "N": 40.31, "O": 15.68, "Si": 32.13}, "method": "The learned potential PET-MAD-S 1.6 cooled 6 melts of about 100 atoms (starting temperature 3600 to 4300 K) at 79 to 95 K/ps, with its pressure corrected to DFT's, to 45% of their starting temperature, and then to 300 K in a few ps. r²SCAN+rVV10 then relaxed each glass's atoms and volume at 0 K. Springs kept the hot anions from pairing. So fast a quench leaves more disorder than a real glass has, and the composition may really crystallise or unmix. VASP then calculated the cells in r²SCAN+rVV10 at one k-point, without spin. A cell counts as relaxed if no force is over 0.15 eV/Å. A learned potential proposes how the ions follow a strain or a field, and directions in which it slides are pinned. That can leave one cell's modulus a fifth too high. The moduli are Voigt's averages, an upper bound. Neighbours are counted within 1.32 times the cation's usual distance to its three nearest anions, and their means are over the cations. The mean bond length averages each kind of bond's median. The formation energy is from the elements' crystals and molecules, whose runs had their own cutoff and k-meshes, with no correction. The electrons' responses are plain r²SCAN's. The spectrum is of independent electrons on a finer mesh, with the empty bands raised by HSE06's shift. Tauc's line is fitted where α is 30,000 to 200,000 per cm, and no gap is given where it ends well below the cells' lowest transitions. The index is at 633 nm, from ε∞ in a finite field, with that spectrum's dispersion.", "check_against_measurements": {"summary": "Against measurements on dense films and bulk glasses of oxides and oxynitrides, this method's mean error, and its root-mean-square error in a change, were: density 1% low and 5% (45 cases); Young's modulus 18% low and 21% (29 cases); index 1% high and 3% (34 cases); dielectric constant κ 3% low and 37% (76 cases); Tauc gap 13% low and 23% (31 cases, and 1 with no value). Over amorphous materials of all sorts, they were 1% high and 2% for 50 bond lengths, and 1% high and 13% for 53 coordination numbers. No formation energy or thermal conductivity was compared.", "properties": {"density": {"bar": "met", "least_change_taken_as_resolved": "12%"}, "Young's modulus": {"bar": "missed, with an error in a change of 21% (23% among films), against a bar of 11% and 64% for predicting no change", "least_change_taken_as_resolved": "26%"}, "refractive index": {"bar": "missed, with an error in a change of 4.1% among films, against a bar of 3.5% and 19% for predicting no change", "least_change_taken_as_resolved": "7%"}, "dielectric constant κ": {"bar": "missed, with an error in a change of 37% (45% among films), against a bar of 15% and 90% for predicting no change", "least_change_taken_as_resolved": "57%"}, "Tauc gap": {"bar": "missed, with an error in a change of 23%, against a bar of 9% and 39% for predicting no change", "least_change_taken_as_resolved": "26%"}, "mean bond length": {"bar": "missed, with an error in a change of 2.7% among films, against a bar of 2% and 22% for predicting no change", "least_change_taken_as_resolved": "4%"}, "mean coordination number": {"bar": "missed, with an error in a change of 13% (15% among films), against a bar of 10% and 69% for predicting no change", "least_change_taken_as_resolved": "17%"}}}, "density_g_per_cm3": {"mean": 2.927, "standard_error": 0.011, "cells": 6}, "youngs_modulus_gpa": {"mean": 180.321, "standard_error": 4.845, "cells": 6}, "refractive_index": {"mean": 1.896, "standard_error": 0.006, "cells": 4}, "static_dielectric_constant": {"mean": 9.298, "standard_error": 0.514, "cells": 4}, "tauc_gap_ev": {"mean": 4.886, "standard_error": 0.062, "cells": 4}, "mean_coordination": {"mean": 4.148, "standard_error": 0.012, "cells": 6}, "mean_bond_length_angstrom": {"mean": 1.839, "standard_error": 0.008, "cells": 6}, "formation_energy_ev_per_atom": {"mean": -1.614, "standard_error": 0.007, "cells": 6}, "reuss_lower_bound_on_youngs_modulus_gpa": 164.822, "neighbours": {"Mg": {"N": {"number": 3.028, "median_distance_angstrom": 2.165}, "O": {"number": 1.535, "median_distance_angstrom": 2.07}}, "N": {"Mg": {"number": 0.888, "median_distance_angstrom": 2.165}, "Si": {"number": 2.525, "median_distance_angstrom": 1.731}}, "O": {"Mg": {"number": 1.16, "median_distance_angstrom": 2.07}, "Si": {"number": 1.702, "median_distance_angstrom": 1.655}}, "Si": {"N": {"number": 3.166, "median_distance_angstrom": 1.731}, "O": {"number": 0.829, "median_distance_angstrom": 1.655}}}, "spectrum": {"note": "Near and below the gap it includes the defect states that so fast a quench leaves.", "photon_energy_ev": [3.9, 4.4, 4.9, 5.4, 5.9, 6.4, 6.9, 7.4, 7.9], "epsilon_2": [0.0, 0.008, 0.051, 0.179, 0.422, 0.821, 1.313, 2.016, 2.635]}, "notes_on_the_results": {"remarks": ["HSE06's highest filled and lowest empty levels at Γ, which may be a defect's, lie 4.34, 4.10, 4.37, 4.11 eV apart in the cells. It puts the six levels on each side of the gap 0.90 eV further apart, on average, than r²SCAN does.", "Tauc's line is fitted to the cells' mean r²SCAN spectrum of independent electrons, raised by that much, where α is 30,000 to 200,000 cm⁻¹. α first reaches 10,000 cm⁻¹ at 5.05 eV and 100,000 cm⁻¹ at 6.30 eV.", "The cells' own indices are 1.884, 1.907, 1.905, 1.890, and those cells' mean density is 2.924 g/cm³."]}, "run_times": ["melt and quench on the learned potential PET-MAD-S 1.6 (with VASP's single points, to correct its pressure), 6 runs (98 to 104 atoms): 3,144 to 5,983 s each on 4 vCPUs (AMD EPYC, Intel Xeon).", "r²SCAN+rVV10 relaxation in VASP, 6 runs (98 to 104 atoms): 207 to 386 s each on 16 vCPUs (AMD EPYC).", "r²SCAN response to a field in VASP, 4 runs (98 to 100 atoms): 572 to 1,251 s each on 16 vCPUs (AMD EPYC).", "r²SCAN+rVV10 force constants in VASP, 4 runs (98 to 100 atoms): 460 to 760 s each on 16 vCPUs (AMD EPYC).", "r²SCAN+rVV10 elastic constants in VASP, 6 runs (98 to 104 atoms): 649 to 1,289 s each on 16 vCPUs (AMD EPYC, Intel Xeon).", "HSE06 levels in VASP, 4 runs (98 to 100 atoms): 88 to 239 s each on 16 vCPUs (AMD EPYC).", "r²SCAN optical spectrum in VASP, 4 runs (98 to 100 atoms): 427 to 653 s each on 16 vCPUs (AMD EPYC)."]}